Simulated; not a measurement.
{"formula": "GdPtSb", "space_group": "F-43m", "property": "orbital make-up of the electronic states", "method": {"name": "r²SCAN, with Löwdin's projections of the states", "program": "our DFT code", "known_error": "In our tests on 61 crystals, our DFT code and VASP agreed within 0.05 eV on a centre and 1 point on a share nine times in ten, but another choice of orbitals often changes a share by 10 to 60% of itself, and typically moves a centre by 0.1 eV, or by 0.3 for an early metal's d and 0.7 for a metal's p."}, "notes": ["Our DFT code projects the states on free atoms' orbitals, made orthogonal by Löwdin's method, and our own script averages over energy, so counts and shares are approximate.", "A shell's centre is the mean energy of the middle 80% of its filled states, over all its element's atoms, and its marks are the means around their 10% and 90% points. Its count includes its share of the bonds, so a formally empty shell has one too.", "r²SCAN puts Gd's filled 4f states about 3 eV too high, and its empty ones too low.", "Energies are from the valence-band top, and states are counted down to −12 eV, or −17 for Gd 5d, Sb 5s and Sb 5p. A shell may have gaps between its marks, so its centre is a mean and needn't be a level. Weight in a distant band can pull a mark far out, and the centre too.", "The shares of the highest filled and the lowest empty state are means over any states that are degenerate with them. Those within 0.3 eV can differ, since a flatter band nearby can outweigh that state.", "The rest of the states lies in shells that aren't named, such as most elements' outer s, or in no orbital, as between the atoms. At the lowest empty state it is so large that the named shells are a poor description. Most metals' empty p shells aren't projected on, so their neighbours' counts and shares take in part of that weight.", "The d shell of Gd is wide enough to take in part of the neighbours' states, so its weight in the filled states can be too high.", "The remaining notes are on the crystal's structure and ground state.", "The ground state's two gaps alone don't show whether spin–orbit coupling has inverted the bands.", "With spin–orbit coupling a gap in r²SCAN is usually too narrow, unless the bands are inverted, so it needn't be nearer the real one than the gap without.", "r²SCAN can choose the wrong magnetic order, or give one to a crystal that really has none."], "caution": "The crystal's structure or ground state is in some doubt; see the notes after the results.", "structure": {"cell": {"a": 6.629}, "sites": [["Gd", "4a", 0, 0, 0], ["Pt", "4c", 0.25, 0.25, 0.25], ["Sb", "4b", 0.5, 0.5, 0.5]], "relaxed_in": "r²SCAN", "starting_structure": "a calculated one from the Materials Project"}, "values": {"filled_shells": {"Gd 5d": {"electrons_per_atom": 2.2, "centre_eV": -2.97, "lower_mark_eV": null, "upper_mark_eV": -0.9}, "Gd 4f": {"electrons_per_atom": 7.1, "centre_eV": -5.25, "lower_mark_eV": -5.3, "upper_mark_eV": -5.0}, "Pt 5d": {"electrons_per_atom": 9.0, "centre_eV": -3.67, "lower_mark_eV": -4.9, "upper_mark_eV": -2.1}, "Sb 5s": {"electrons_per_atom": 1.6, "centre_eV": -10.0, "lower_mark_eV": -10.6, "upper_mark_eV": -5.7}, "Sb 5p": {"electrons_per_atom": 3.6, "centre_eV": -3.29, "lower_mark_eV": -5.5, "upper_mark_eV": -1.1}}, "shares_within_0.3_eV_of_the_valence_band_top_percent": {"Gd 5d": 58, "Sb 5p": 25, "Pt 5d": 7, "Gd 4f": 3, "the rest": 6}, "shares_within_0.3_eV_of_the_conduction_band_bottom_percent": {"Sb 5s": 26, "Gd 5d": 22, "Sb 5p": 8, "Pt 5d": 7, "Gd 4f": 7, "the rest": 31}, "shares_of_the_highest_filled_state_percent": {"Gd 5d": 67, "Sb 5p": 20, "Gd 4f": 4, "Pt 5d": 3, "the rest": 7}, "shares_of_the_lowest_empty_state_percent": {"Sb 5s": 44, "Gd 4f": 8, "the rest": 48}}, "ground_state": {"method": "r²SCAN", "program": "our DFT code", "energy_above_hull_meV_per_atom": 0, "magnetic_order": "antiferromagnetic"}, "notes_on_the_results": {"notes": ["Part of Gd 5d lies far down, among the s bands, which pull its lower mark down to −7.4 eV, so that isn't given as a value.", "These states are calculated without spin–orbit coupling, which would split Gd 4f, Pt 5d and Sb 5p, and could mix or swap the make-up of the band edges.", "The remaining notes are on the crystal's structure and ground state.", "Learned potentials relaxed some other structures of this formula and put them higher, and DFT didn't calculate them, so one may still be lower.", "Without spin–orbit coupling, a narrow gap in r²SCAN of a compound of Sb, Te, Hg or Tl can be too wide as well as too narrow."]}, "run_times": {"this_property": ["Our DFT code, r²SCAN single point with density of states (6 atoms, 8×8×8 k-mesh, 14×14×14 k-mesh for the density of states, spin-polarised): 37 s on 16 vCPUs (AMD EPYC)."]}}